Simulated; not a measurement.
{"formula": "MgPt7Sb2", "space_group": "I4/mmm", "property": "Mössbauer parameters", "of": {"nucleus": "121Sb"}, "method": {"name": "r²SCAN", "program": "dft", "known_error": "In our tests its isomer shifts missed 16 measured ones by 0.5 mm/s on average, and its quadrupole couplings missed 83 measured ones of various elements, three of them Sb's, by 10% in the median."}, "notes": ["The parameters are for atoms at rest. Velocities are for the γ ray of 37.13 keV. The coupling is eQVzz, for the ground level's tabulated quadrupole moment Q of −543 mb (Stone, IAEA, INDC(NDS)-0833, 2021).", "The isomer shift is against InSb, from the density at the nucleus by a straight line that is fitted to the measured shifts of 16 sites. In our tests that line put InSb itself at +0.47 mm/s, and not at zero. How well it ranks similar crystals hasn't been tested.", "Spin–orbit coupling is left out, which can move the gradients at and beside Pt and Sb. In our tests it moved some heavy elements' by next to nothing, and Bi's in Bi₂Se₃ by over half."], "structure": {"cell": {"a": 3.952, "c": 22.655}, "sites": [["Mg", "2a", 0, 0, 0], ["Pt", "2b", 0, 0, 0.5], ["Pt", "4d", 0, 0.5, 0.25], ["Pt", "8g", 0, 0.5, 0.0874], ["Sb", "4e", 0, 0, 0.3323]], "relaxed_in": "r²SCAN", "starting_structure": "a calculated one from the Alexandria database"}, "values": {"sites": {"Sb": {"isomer_shift_mm_per_s": 2.19, "quadrupole_coupling_mm_per_s": 1.29, "Vzz_1e21_V_per_m2": -2.93, "asymmetry": 0, "Vzz_axis": "along c"}}}, "ground_state": {"method": "r²SCAN", "program": "dft", "energy_above_hull_meV_per_atom": 17, "magnetic_order": "none"}, "notes_on_the_results": {"notes": ["By Löwdin's projections, Sb's valence shell holds 1.60 s and 3.31 p electrons, of which the p orbital along the axis of Vzz holds 1.13 electrons, and the two across it 1.09 each on average. These counts move charge from anions to cations, so they compare only between sites with like neighbours, and to about 0.03 electron. In our tests an imbalance of under 0.2 electron followed the gradient poorly. In a few test crystals an s electron was worth about −19 mm/s of shift, and a p electron +1."]}, "run_times": {"this_property": ["r²SCAN single point with electric field gradients (10 atoms, 2,304 k-points): 21 s on 16 vCPUs (AMD EPYC).", "r²SCAN single point with electric field gradients (10 atoms, 1,024 k-points): 32 s on 4 vCPUs (AMD EPYC).", "r²SCAN single point (10 atoms, 675 k-points): 29 s on 4 vCPUs (AMD EPYC).", "Together these used 9.7 vCPU-minutes."]}}